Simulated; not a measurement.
{"formula": "ZrMnSi", "space_group": "Pnma", "property": "vacancy", "of": {"defect": "Si vacancy", "charge": 0}, "method": {"name": "r²SCAN supercell, relaxed in a fixed cell", "program": "dft", "known_error": "In 25 pure metals the vacancy's energy was 0.3 eV from the measured one on average and up to 1.1 eV off; no alloy or metallic compound was checked, and of magnetic compounds only two oxides, whose O vacancies were 0.3 and 0.9 eV too high."}, "notes": ["It is in an antiferromagnetic supercell of 48 atoms that repeats every 10.1 Å.", "In the compound the chemical potential of Si is at most its element's, and wherever it is lower, the vacancy costs less by as much.", "The remaining notes are on the crystal's structure and ground state.", "r²SCAN can give a metal moments that are too large, or that the real one lacks, and can choose the wrong order.", "r²SCAN's large moments on Mn made several metals' volumes over 5% too large in our tests."], "caution": "The crystal's structure or ground state is in some doubt; see the notes after the results.", "values": {"formation_energy_with_its_atom_put_in_its_element_eV": 3.84, "the_same_with_no_atom_moved_eV": 4.0, "element_as": "Si (space group Fd-3m)", "change_of_net_moment_muB": 1.3}, "structure": {"cell": {"a": 6.556, "b": 3.859, "c": 7.702}, "sites": [["Zr", "4c", 0.0228, 0.25, 0.1773], ["Mn", "4c", 0.1459, 0.25, 0.5613], ["Si", "4c", 0.2712, 0.25, 0.8741]], "relaxed_in": "r²SCAN", "starting_structure": "a calculated one from the Materials Project"}, "ground_state": {"method": "r²SCAN", "program": "dft", "energy_above_hull_meV_per_atom": 0, "magnetic_order": "antiferromagnetic"}, "notes_on_the_results": {"notes": ["Relaxing moves the nearest atoms: 4 Mn by between 0.22 Å inwards and 0.03 Å outwards; 5 Zr by 0.02 Å outwards on average. The only distance that shortens by 0.4 Å or more, to under 3.6 Å, is Mn–Mn, from 3.86 to 3.43 Å.", "A learned potential (PET-OMat) gave DFT its first guess, and found no other low minimum by pushing the atoms around this vacancy.", "The remaining notes are on the crystal's structure and ground state.", "Only estimates put some other structures of this formula higher, so one may still be lower. They rest partly on a stored DFT result in the DFT code's r²SCAN+rVV10, shifted by a fit to the scale of the DFT code's r²SCAN, and partly on a structure that a learned potential relaxed, and DFT didn't."]}, "run_times": {"this_property": ["The learned potential PET-OMat, relaxations of a supercell with a vacancy (47 atoms, 1 defect position): 18 s on 16 vCPUs (Intel Xeon).", "r²SCAN relaxation in a fixed cell, 2 runs (3×3×3 k-mesh, spin-polarised): 54 s (48 atoms, 4 steps) and 92 s (47 atoms, 6 steps) on 16 vCPUs (AMD EPYC).", "r²SCAN single point, 2 runs (12 atoms, spin-polarised): 72 s (108 k-points) and 78 s (864 k-points) on 4 vCPUs (AMD EPYC).", "r²SCAN single point, 2 runs (47 atoms, spin-polarised): 53 s (3×3×3 k-mesh) and 4.5 min (6×6×6 k-mesh) on 16 vCPUs (AMD EPYC).", "Together these used 2.3 vCPU-hours.", "Its runs, timed or not, include those on the perfect crystal, but not any shared ones behind its element's energy."]}}